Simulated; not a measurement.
{"formula": "Ag3Bi3GeS8", "space_group": "R-3m", "property": "relaxed structure and formation energy", "method": {"name": "r²SCAN", "program": "dft", "known_error": "On compounds other than oxides and halides in our tests, it missed measured formation enthalpies by 0.06 eV per atom and volumes by 1.6% on average. Its competing phases and elements may have used any of our builds. Put on one zero, their energies agreed within 0.13 meV per atom in nine of ten, but about one magnetic run in fifty ended in another state."}, "notes": ["A learned potential took the relaxation's first steps, and DFT finished it. No distortion of lower symmetry was looked for, except any that an order of spins or orbitals brings, so the crystal may be unstable against one.", "The values with spin–orbit coupling rest on a further run, with no atom moved. All the others leave it out. In our tests on four compounds of Pb, formation energies lay 0.12 eV per atom below measured enthalpies on average without the coupling, and 0.03 below with it.", "The hull is built from a list of measured and predicted phases of these elements, in the same method. Most of those were relaxed by a learned potential and then loosely by DFT, which in a few left the potential's cell as it was.", "In our tests the cohesive energies of 22 transition metals missed by 0.4 eV per atom on average, and a compound carries its elements' errors in proportion.", "Without spin–orbit coupling, which lowers free atoms of Tl, Pb, Bi and Po, the cohesive energy is too high.", "A label such as S1 counts that element's sites, in the structure's order.", "Our list of phases has no other structure of this formula, so none was compared.", "r²SCAN puts Cu's and Ag's filled d levels too high, so such a compound's gap is typically 0.6 to 1.1 eV too narrow, and can close."], "caution": "Some of these results are doubtful; see the notes after them.", "structure": {"cell": {"a": 7.911, "c": 19.024}, "sites": [["Ag", "9d", 0.5, 0, 0.5], ["Bi", "9e", 0.5, 0, 0], ["Ge", "3a", 0, 0, 0], ["S", "6c", 0, 0, 0.2478], ["S", "18h", 0.1448, 0.8552, 0.0768]], "relaxed_in": "r²SCAN", "before_relaxation": {"source": "a calculated one from the Alexandria database", "space_group": "R-3m", "cell": {"a": 7.948, "c": 19.153}, "sites": [["Ag", "9d", 0.5, 0, 0.5], ["Bi", "9e", 0.5, 0, 0], ["Ge", "3a", 0, 0, 0], ["S", "6c", 0, 0, 0.2477], ["S", "18h", 0.1449, 0.8551, 0.077]]}}, "values": {"formation_energy_eV_per_atom": -0.278, "energy_above_hull_meV_per_atom": 74, "cohesive_energy_eV_per_atom": 3.14, "band_gap_eV": 0.35, "gap_is_direct": false, "least_direct_gap_eV": 0.78, "density_g_per_cm3": 6.18, "volume_Å3_per_atom": 22.91, "magnetic_order": "none", "formation_energy_with_spin_orbit_eV_per_atom": -0.216, "band_gap_with_spin_orbit_eV": 0.31, "least_direct_gap_with_spin_orbit_eV": 0.75, "dimensions_of_bonding": 3, "is_polar": false, "nearest_neighbours_Å": {"Ge–S": 2.46, "Ag–S": 2.75, "Bi–S": 2.8}, "neighbours": {"Ag": "6 S (4 at 2.75 and 2 at 2.76 Å) [AgS₆ octahedron, angles 77 to 103°]", "Bi": "6 S (2 at 2.80 and 4 at 2.85 Å) [BiS₆ octahedron, angles 77 to 103°]", "Ge": "6 S at 2.46 Å [GeS₆ octahedron]", "S1": "3 Ag at 2.76 Å and 3 Bi at 2.80 Å", "S2": "1 Ge at 2.46 Å, 2 Ag at 2.75 Å and 2 Bi at 2.85 Å"}, "shortest_distances_of_other_pairs_Å": {"Ag–Bi": 3.91, "Ag–Ge": 3.91, "Ag–Ag": 3.96, "Bi–Bi": 3.96, "Bi–Ge": 3.96}, "lowest_mixture_of_other_formulas": [{"formula": "Bi2S3", "space_group": "Pnma", "share_of_atoms": 0.5, "formation_energy_eV_per_atom": -0.427, "structure_is_from": "the Materials Project"}, {"formula": "Ag10Ge3S11", "space_group": "P-1", "share_of_atoms": 0.4, "formation_energy_eV_per_atom": -0.268, "structure_is_by_analogy": true}, {"formula": "Ag2GeS3", "space_group": "Cc", "share_of_atoms": 0.1, "formation_energy_eV_per_atom": -0.301, "structure_is_from": "our own calculations"}], "energy_above_that_mixture_meV_per_atom": 74}, "notes_on_the_results": {"notes": ["With a gap as narrow as this crystal's, r²SCAN can put the wrong valley lowest, as it does in Ge.", "Through its 6 S, Ag shares edges with 4 Ag, 4 Bi and 2 Ge, and corners with 6 Bi. Through its 6 S, Bi shares edges with 4 Ag, 4 Bi and 2 Ge, and corners with 6 Ag. Through its 6 S, Ge shares edges with 6 Ag and 6 Bi.", "The formation energy is relative to fcc Ag, rhombohedral Bi, diamond Ge and orthorhombic S₈.", "No moments survive from a start with parallel spins.", "The band gap is indirect, from the zone-boundary point k = (0, 0.5, 1) to Γ. The least direct gap lies at Γ. Here k is in the reciprocal axes of the conventional cell.", "Spin–orbit coupling changes the gap by at most a third, and on average narrows the direct gaps by under a third of the least one, so the bands are taken not to be inverted by it."]}, "run_times": {"relaxation_and_ground_state": ["The learned potential PET-MAD, first guess at the structure, which DFT may not use (15 atoms): 13 s on 4 vCPUs (Intel Xeon).", "r²SCAN single point, 6 runs (15 atoms): from 8 s (50 k-points) to 15 s (128 k-points) on 4 vCPUs (AMD EPYC), summing to 75 s.", "r²SCAN relaxation (15 atoms, 4×4×4 k-mesh, 3 steps): 16 s on 16 vCPUs (AMD EPYC).", "r²SCAN single point with band energies (15 atoms, 4×4×4 k-mesh, bands at 61 k-points): 12 s on 16 vCPUs (AMD EPYC).", "r²SCAN single point with band energies, 2 runs (15 atoms, 4×4×4 k-mesh): 12 s (bands at 8 k-points) and 15 s (bands at 16 k-points) on 4 vCPUs (AMD EPYC).", "r²SCAN+SOC single point with band energies, 2 runs (15 atoms, 50 k-points): 14 s (bands at 9 k-points) and 17 s (with a search for the band edges over many further k-points) on 16 vCPUs (AMD EPYC).", "Together these used 23 vCPU-minutes."]}}